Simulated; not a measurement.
{"formula": "Tl2HfSb2O6", "space_group": "C2/m", "property": "band gap", "method": {"name": "HSE06, without phonons or spin–orbit coupling, but for the values that name the coupling", "program": "dft", "known_error": "In our tests on 31 oxides and halides of Zn, Cd, Ga, In, Ge, Sn or Sb, HSE06's gap was nearly always narrower than the measured one, by 0.55 eV on average."}, "notes": ["HSE06's band edges were sought on its k-mesh, at points where the ground state's bands lie at or near their edges, and where its own levels pointed to a narrower gap. So a place that symmetry doesn't fix is usually taken from those bands, and is only rough.", "The change that spin–orbit coupling makes to the gap is from HSE06 made self-consistent with it.", "Coordinates of k are in the reciprocal axes of the conventional cell."], "caution": "The crystal's structure or ground state is in some doubt; see the notes after the results.", "structure": {"cell": {"a": 9.339, "b": 5.896, "c": 7.309, "beta": 108.29}, "sites": [["Tl", "4i", 0.2229, 0, 0.6612], ["Hf", "2a", 0, 0, 0], ["Sb", "4i", 0.4013, 0, 0.2514], ["O", "4i", 0.2278, 0, 0.0204], ["O", "8j", -0.0292, 0.2568, 0.7935]], "relaxed_in": "r²SCAN+rVV10", "starting_structure": "a calculated one from the Alexandria database"}, "values": {"band_gap_eV": 1.34, "gap_type": "indirect", "valence_top_at": "zone-boundary point k = (1, 0, 0)", "conduction_bottom_at": "zone-boundary point k = (1, 0, −0.5)", "least_direct_gap_eV": 1.82, "least_direct_gap_at": "near k = (0.92, 0, −0.1)", "band_gap_with_spin_orbit_eV": 1.25, "least_direct_gap_with_spin_orbit_eV": 1.73}, "ground_state": {"method": "r²SCAN+rVV10", "program": "dft", "energy_above_hull_meV_per_atom": 88, "band_gap_eV": 0.99, "band_gap_with_spin_orbit_eV": 0.89, "magnetic_order": "none"}, "notes_on_the_results": {"notes": ["The remaining notes are on the crystal's structure and ground state.", "The crystal's relaxation moved far from the starting structure."]}, "run_times": {"this_property": ["HSE06 single point with band energies, 2 runs (11 atoms): 9 s (18 k-points, bands at 3 k-points) and 30 s (72 k-points, bands at 2 k-points) on 16 vCPUs (Intel Xeon).", "HSE06+SOC single point with band energies (11 atoms, 18 k-points, bands at 3 k-points): 67 s on 16 vCPUs (Intel Xeon).", "Together these used 28 vCPU-minutes."]}}